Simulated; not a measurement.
{"formula": "ZnS", "space_group": "P6_3mc", "property": "large polarons", "method": {"name": "r²SCAN, by Fröhlich's model and Feynman's solution of it, from the band masses, the Born charges and the vibrations at Γ", "program": "dft", "known_error": "In our tests on six simple semiconductors and halides, the electrons' coupling lay within 20% of the value that follows from measurements in five (listed by Devreese, arXiv:cond-mat/0004497) and was half of it in CuCl (whose measured phonon we took from memory), and holes, edges of d or f bands and compounds of Pb, Bi or Po weren't tested."}, "notes": ["Masses are in electron masses, at the polar phonons' energy from each band edge, and α is the Fröhlich coupling. The model leaves out short-range forces, which can trap a carrier whatever its α.", "The remaining notes are on the crystal's structure and ground state.", "The gap in r²SCAN is typically 20 to 30% too narrow, by our tests."], "caution": "Some of these results are doubtful; see the notes after them.", "values": {"electron_frohlich_coupling": 0.525, "electron_polaron_binding_meV": 22, "electron_polaron_mass_m_e": 0.22, "hole_frohlich_coupling": null, "hole_polaron_binding_meV": null, "hole_polaron_mass_m_e": null, "mean_longitudinal_polar_phonon_meV": 42}, "structure": {"cell": {"a": 3.811, "c": 49.799}, "sites": [["Zn", "2a", 0, 0, 0], ["Zn", "2a", 0, 0, 0.1252], ["Zn", "2a", 0, 0, 0.3126], ["Zn", "2b", "1/3", "2/3", 0.0626], ["Zn", "2b", "1/3", "2/3", 0.2501], ["Zn", "2b", "1/3", "2/3", 0.4375], ["Zn", "2b", "1/3", "2/3", 0.6876], ["Zn", "2b", "1/3", "2/3", 0.875], ["S", "2a", 0, 0, 0.0469], ["S", "2a", 0, 0, 0.172], ["S", "2a", 0, 0, 0.3594], ["S", "2b", "1/3", "2/3", 0.1095], ["S", "2b", "1/3", "2/3", 0.297], ["S", "2b", "1/3", "2/3", 0.4844], ["S", "2b", "1/3", "2/3", 0.7345], ["S", "2b", "1/3", "2/3", 0.9219]], "relaxed_in": "r²SCAN", "starting_structure": "a measured one from the Crystallography Open Database"}, "ground_state": {"method": "r²SCAN", "program": "dft", "energy_above_hull_meV_per_atom": 0, "magnetic_order": "none"}, "notes_on_the_results": {"notes": ["ε∞ is 5.43 and ε₀ is 8.51, and 1/ε∞ − 1/ε₀, as a mean over directions, is 0.0668. The longitudinal polar modes that screen most lie at about 42 meV.", "Electrons, at Γ: the conductivity mass is 0.20, and α uses ⟨√m⟩² = 0.19. Summed over the polar modes, α is 0.52, and with a mean phonon of 42 meV the length √(ħ/2mω) is 21.6 Å. The polaron is bound by 22.4 meV, and its mass is 0.22.", "Holes, at Γ: by our interpolation, one of their bands is flat, or curves the other way, in some direction, so no mass is given, and the model isn't applied.", "Each band within 0.12 eV of an edge is calculated out to 0.4 Å⁻¹ from it, and interpolated smoothly between the calculated directions. The conductivity mass is from the carriers' mean squared speed in those bands, by Boltzmann's weights. Their kT is set to two fifths of the phonons' energy, so that a parabolic band's current would be carried at that energy.", "For the coupling and the range of masses, a band is taken as a parabola in each direction, which understates α and the polaron's mass where it flattens further out. Where it doesn't reach the phonons' energy, the parabola is fitted where it comes nearest to that, and is rough. In the coupling, a split-off band counts by its Boltzmann factor at 300 K, or is left out if it's over 0.04 eV away and flat in some direction. A polaron's mass is the conductivity mass times the factor that Feynman's whole solution gives for the ellipsoid that best fits its band.", "The lowest vibration at Γ, at 18 cm⁻¹, is too near zero to tell whether the crystal would distort."]}, "run_times": {"this_property": ["r²SCAN DFPT Γ-point phonons, permittivity and Born charges with their ground state (32 atoms, 49 k-points, 49-point k-mesh for the density and further k-points of its own for the field's response): 5.9 min on 16 vCPUs (AMD EPYC).", "r²SCAN single point with band energies, 2 runs (32 atoms, 36 k-points): 33 s (bands at 42 k-points) and 3.2 min (bands at 169 k-points) on 16 vCPUs.", "Together these used 2.6 vCPU-hours."]}}